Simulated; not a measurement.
{"formula": "Fr2AgF4", "space_group": "Cmce", "property": "refractive index and optical absorption", "method": {"name": "r²SCAN by independent particles, moved to HSE06's gap, without excitons, local fields, phonons or spin–orbit coupling", "program": "dft", "known_error": "We have no test on magnets, and in our tests on 54 other crystals with direct gaps over 1.2 eV, it missed the refractive index measured below the gap by 3% on average."}, "notes": ["The onsets share the error of HSE06's gap. We have no test on such magnets, and in our tests on 44 magnetic insulators of 3d metals HSE06 missed the measured gap by 0.7 eV on average.", "Coordinates of k are in the reciprocal axes of the conventional cell.", "The remaining notes are on the crystal's structure and ground state.", "Nearly all the compounds of Fr from which the hull is built are copies of like elements' compounds, so a missing competing phase is likelier than usual.", "r²SCAN can choose the wrong magnetic order, or give one to a crystal that really has none."], "caution": "Some of these results are doubtful; see the notes after them.", "structure": {"cell": {"a": 14.652, "b": 6.524, "c": 6.524}, "sites": [["Fr", "8d", 0.3562, 0, 0], ["Ag", "4a", 0, 0, 0], ["F", "8d", 0.1452, 0, 0], ["F", "8f", 0, 0.2285, 0.2285]], "relaxed_in": "r²SCAN", "starting_structure": "a guess, made by putting other elements into another crystal's structure, with its cell estimated from like compounds, by learned potentials and a fit to DFT's volumes"}, "values": {"refractive_index_at_long_wavelengths": 1.74, "electronic_permittivity": 3.01, "refractive_index_at_589_nm": 1.84, "refractive_index_at_589_nm_by_polarisation": {"along a": 1.72, "along b": 1.9, "along c": 1.9}, "birefringence_at_long_wavelengths": 0.078, "birefringence_at_589_nm": 0.185, "abbe_number": null, "onset_of_direct_absorption_at_1_per_μm_eV": 3.0, "onset_above_band_gap_eV": 0.49, "onset_of_direct_absorption_at_10_per_μm_eV": 3.0, "direct_absorption_at_589_nm_per_μm": 0, "efficiency_of_an_ideal_solar_cell_0.5_μm_thick_by_direct_absorption_percent": 3.7}, "ground_state": {"method": "r²SCAN", "program": "dft", "energy_above_hull_meV_per_atom": 0, "magnetic_order": "ferromagnetic", "kind_of_order_is_decided_in_this_method": false}, "notes_on_the_results": {"notes": ["Every transition is moved up by 1.57 eV, which makes the least direct gap 3.00 eV, as in HSE06. The band gap in HSE06 is 2.51 eV, and without a phonon or the flip of a spin nothing is absorbed between the two.", "The transition across r²SCAN's least direct gap, at a point near k = (0.05, 0.28, 0.13), is weak: its Kane energy 2|p|²/m is 0.60 eV, as a mean over polarisations (0.00 along a, 0.87 along b and 0.94 along c). No transition at that point up to 3.0 eV higher has a mean Kane energy of 1 eV. But absorption is strong just above that gap, so the transition across the least direct gap doesn't describe the edge.", "Some polarisation reaches 1 per μm at 3.00 eV, and at 3.89 eV all of them do, a spread of 0.89 eV. By axis, it is first reached at 3.89 eV along a, 3.00 eV along b and 3.00 eV along c.", "Up to 10 eV, the mean ε₂, smoothed by 0.1 eV, has peaks of 4.4 at 3.1 eV, 1.4 at 5.6 eV and 0.82 at 6.3 eV.", "The mean index rises by 0.1536 from 656 to 486 nm, for an Abbe number of 5.5, which doesn't count, since with the flip of a spin the crystal could absorb some of that light across its band gap.", "Sunlight (AM1.5G) offers 6.1 mA/cm² above the band gap of 2.51 eV, of which a film 500 nm thick on a mirror, with no reflection at its front, absorbs 1.9 by direct transitions. With only the radiative loss of a perfect absorber with that gap, a film's efficiency would be 3.7%. That is as uncertain as the absorption near the edge.", "The shift exceeds the gap that it corrects, so the strength of the absorption near the edge is uncertain. Where that absorption is strong, the index is uncertain too, even at long wavelengths. In a magnet one shift for all transitions is crude, and those within an ion's own shell, which colour many such crystals, are missing.", "The remaining notes are on the crystal's structure and ground state.", "The magnetic order is undecided, since the lowest states are too close to rank with confidence.", "Without a U, the gap in r²SCAN of a compound with moments on an open d shell can be several times too narrow."]}, "run_times": {"this_property": ["HSE06 single point with band energies (14 atoms, 36 k-points, bands at 6 k-points, spin-polarised): 53 s on 32 vCPUs (Intel Xeon).", "r²SCAN single point with independent-particle optics, 2 runs (14 atoms, 128 k-points, spin-polarised): 28 s (1 k-point for the optics, 21 empty bands) and 9.7 min (59 empty bands, k·p interpolation between the k-points) on 16 vCPUs.", "Together these used 3.2 vCPU-hours."]}}